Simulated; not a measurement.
{"formula": "Hf2Ni9Al", "space_group": "P4/mmm", "property": "relaxed structure and formation energy", "method": {"name": "r²SCAN", "program": "dft", "known_error": "On magnetic metals in our tests, it missed measured formation enthalpies by 0.08 eV per atom and volumes by 2% on average. Its competing phases and elements may have used any of our builds. Put on one zero, their energies agreed within 0.13 meV per atom in nine of ten, but about one magnetic run in fifty ended in another state."}, "notes": ["A learned potential took the relaxation's first steps, and DFT finished it. No distortion of lower symmetry was looked for, except any that an order of spins or orbitals brings, so the crystal may be unstable against one.", "The values with spin–orbit coupling rest on a further run, with no atom moved and the spins started along c. All the others leave it out.", "The hull is built from a list of measured and predicted phases of these elements, in the same method. Most of those were relaxed by a learned potential and then loosely by DFT, which in a few left the potential's cell as it was.", "In our tests the cohesive energies of 22 transition metals missed by 0.4 eV per atom on average, and a compound carries its elements' errors in proportion.", "The states at the Fermi level are averaged over about 0.1 eV.", "A label such as Ni1 counts that element's sites, in the structure's order.", "The formation energy is relative to hcp Hf, ferromagnetic fcc Ni and fcc Al.", "Our list of phases has no other structure of this formula, so none was compared."], "caution": "Some of these results are doubtful; see the notes after them.", "structure": {"cell": {"a": 3.657, "c": 10.796}, "sites": [["Hf", "2g", 0, 0, 0.326], ["Ni", "1c", 0.5, 0.5, 0], ["Ni", "2e", 0, 0.5, 0.5], ["Ni", "2h", 0.5, 0.5, 0.3278], ["Ni", "4i", 0, 0.5, 0.1547], ["Al", "1a", 0, 0, 0]], "relaxed_in": "r²SCAN", "before_relaxation": {"source": "a calculated one from the Alexandria database", "space_group": "P4/mmm", "cell": {"a": 3.688, "c": 10.931}, "sites": [["Hf", "2g", 0, 0, 0.3264], ["Ni", "1c", 0.5, 0.5, 0], ["Ni", "2e", 0, 0.5, 0.5], ["Ni", "2h", 0.5, 0.5, 0.3284], ["Ni", "4i", 0, 0.5, 0.1558], ["Al", "1a", 0, 0, 0]]}}, "values": {"formation_energy_eV_per_atom": -0.464, "energy_above_hull_meV_per_atom": 11, "cohesive_energy_eV_per_atom": 5.31, "band_gap_eV": 0.0, "states_at_fermi_level_per_eV_per_atom": 0.38, "unenhanced_sommerfeld_coefficient_mJ_per_K2_per_mol_of_atoms": 0.89, "density_g_per_cm3": 10.49, "volume_Å3_per_atom": 12.03, "magnetic_order": "ferromagnetic", "kind_of_order_is_decided_in_this_method": false, "net_moment_μB_per_formula_unit": 0.5, "formation_energy_with_spin_orbit_eV_per_atom": -0.468, "band_gap_with_spin_orbit_eV": 0.0, "states_at_fermi_level_with_spin_orbit_per_eV_per_atom": 0.38, "dimensions_of_bonding": 3, "is_polar": false, "nearest_neighbours_Å": {"Ni–Al": 2.48, "Ni–Ni": 2.48, "Hf–Ni": 2.59}, "neighbours": {"Hf": "12 Ni (4 at 2.59, 4 at 2.60 and 4 at 2.62 Å) [cuboctahedron]", "Ni1": "8 Ni at 2.48 Å and 4 Al at 2.59 Å [cuboctahedron]", "Ni2": "8 Ni (4 at 2.59 and 4 at 2.61 Å) and 4 Hf at 2.62 Å [cuboctahedron]", "Ni3": "4 Hf at 2.59 Å and 8 Ni at 2.61 Å [cuboctahedron]", "Ni4": "8 Ni (2 at 2.48, 4 at 2.59 and 2 at 2.61 Å), 2 Al at 2.48 Å and 2 Hf at 2.60 Å [cuboctahedron]", "Al": "12 Ni (8 at 2.48 and 4 at 2.59 Å) [cuboctahedron]"}, "shortest_distances_of_other_pairs_Å": {"Hf–Al": 3.52, "Hf–Hf": 3.66, "Al–Al": 3.66}, "lowest_mixture_of_other_formulas": [{"formula": "HfNi3", "space_group": "P6_3/mmc", "share_of_atoms": 0.667, "formation_energy_eV_per_atom": -0.501}, {"formula": "Ni3Al", "space_group": "Pm-3m", "share_of_atoms": 0.333, "formation_energy_eV_per_atom": -0.424, "structure_is_from": "the Materials Project"}], "energy_above_that_mixture_meV_per_atom": 11}, "notes_on_the_results": {"notes": ["The relaxed crystal is itself among the listed phases, one from Alexandria.", "The magnetic order is undecided, since the lowest states are too close to rank with confidence. DFT often gives a metal weak moments that the real one lacks, so this one's may not be real."]}, "run_times": {"relaxation_and_ground_state": ["The learned potential PET-OMat, first guess at the structure, which DFT may not use (12 atoms): 9 s on 4 vCPUs (AMD EPYC).", "r²SCAN single point, 4 runs (12 atoms): from 10 s (256 k-points, light settings) to 20 s (100 k-points, spin-polarised) on 4 vCPUs (AMD EPYC), summing to 67 s.", "r²SCAN single point, 9 runs (spin-polarised): from 10 s (12 atoms, 588 k-points) to 55 s (24 atoms, 392 k-points) on 16 vCPUs (AMD EPYC), summing to 4.2 min.", "r²SCAN relaxation (12 atoms, 256 k-points, spin-polarised, 5 steps): 16 s on 16 vCPUs (AMD EPYC).", "r²SCAN single point with band energies (12 atoms, 784 k-points, bands at 156 k-points, spin-polarised): 32 s on 16 vCPUs (AMD EPYC).", "r²SCAN single point with density of states (12 atoms, 128 k-points, 1,024-point k-mesh for the density of states, spin-polarised): 14 s on 16 vCPUs (AMD EPYC).", "r²SCAN+SOC single point with density of states (12 atoms, 128 k-points, 1,024-point k-mesh for the density of states): 41 s on 16 vCPUs (AMD EPYC).", "Together these used 1.7 vCPU-hours."]}}